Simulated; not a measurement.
{"material": "amorphous Al₅₀Ta₅₀ oxide", "nominal_atomic_percent": {"Al": 16.67, "O": 66.67, "Ta": 16.67}, "how_its_cells_were_made": "The learned potential PET-MAD-S 1.6 cooled 6 melts of about 102 atoms (starting temperature 3900 to 4300 K) at 85 to 96 K/ps, with its pressure corrected to DFT's, to 45% of their starting temperature, and then to 300 K in a few ps. VASP, in r²SCAN+rVV10 without spin, then relaxed each glass's atoms and volume at 0 K. Springs kept the hot anions from pairing. So fast a quench leaves more disorder than a real glass has, and the composition may really crystallise or unmix.", "cell": "Number 3 of 6. One cell's values scatter about the glass's.", "atoms_in_the_cell": {"Al": 17, "O": 68, "Ta": 17}, "structure": {"method": "A learned potential's quench, last relaxed in r²SCAN+rVV10 by our DFT code.", "cubic_cell_side_angstrom": 11.121, "positions_angstrom": {"Al": [[6.83, 4.04, 5.07], [4.27, 4.88, 10.57], [0.36, 9.76, 5.97], [1.37, 3.44, 10.7], [5.26, 4.42, 7.83], [7.17, 9.98, 3.89], [1.54, 2.98, 2.73], [8.78, 0.85, 1.69], [7.25, 0.61, 10.05], [7.94, 2.8, 7.76], [0.42, 0.66, 4.26], [8.31, 3.97, 2.33], [4.14, 7.36, 8.26], [2.12, 6.4, 9.89], [10.07, 9.41, 2.8], [5.53, 0.36, 1.2], [10.98, 6.04, 2.99]], "O": [[3.91, 8.04, 1.29], [7.6, 10.69, 5.5], [2.37, 5.49, 5.26], [5.21, 8.71, 8.61], [10.8, 10.15, 4.2], [1.28, 9.78, 1.78], [1.55, 7.35, 0.17], [3.72, 4.03, 7.03], [7.64, 2.25, 9.46], [3.55, 0.93, 8.39], [7.29, 0.65, 0.76], [9.68, 10.31, 1.3], [9.26, 3.81, 8.53], [0.22, 4.21, 2.78], [6.8, 10.95, 8.34], [7.29, 8.3, 6.63], [5.98, 8.8, 4.55], [1.77, 2.44, 0.91], [1.23, 0.05, 10.51], [6.82, 4.31, 3.14], [1.25, 2.91, 9.0], [4.84, 4.78, 1.11], [9.94, 9.82, 6.83], [3.18, 3.55, 3.07], [1.45, 0.06, 5.5], [6.95, 5.87, 5.26], [1.48, 10.3, 7.64], [3.67, 0.16, 1.24], [6.46, 7.18, 2.22], [8.9, 11.06, 9.9], [8.55, 1.52, 6.78], [6.69, 2.23, 4.72], [2.46, 4.77, 10.75], [5.4, 6.2, 7.48], [3.57, 1.79, 5.56], [5.21, 3.97, 9.47], [8.47, 7.93, 0.38], [8.26, 0.13, 3.29], [4.96, 4.11, 4.63], [10.45, 7.7, 2.37], [3.85, 7.68, 6.42], [10.58, 5.73, 4.67], [3.38, 9.91, 9.93], [0.14, 3.96, 6.59], [10.32, 1.78, 4.74], [4.61, 6.83, 4.18], [5.36, 2.01, 1.93], [8.02, 4.11, 0.58], [1.6, 6.72, 3.04], [4.39, 10.35, 6.71], [3.93, 6.39, 9.72], [1.21, 8.24, 5.64], [1.39, 2.99, 4.63], [3.13, 8.72, 3.57], [8.44, 8.78, 8.93], [5.53, 0.15, 10.45], [5.83, 10.07, 2.47], [9.15, 5.57, 2.42], [0.82, 5.82, 8.8], [8.79, 2.37, 2.75], [11.05, 8.92, 9.92], [10.79, 4.09, 10.56], [1.12, 1.17, 2.77], [9.71, 1.81, 0.4], [8.73, 3.68, 5.04], [2.33, 7.87, 8.69], [8.4, 8.73, 3.3], [6.68, 3.74, 6.97]], "Ta": [[9.35, 9.37, 10.46], [3.21, 3.71, 5.28], [8.32, 1.45, 4.83], [9.06, 3.17, 10.54], [10.66, 3.88, 4.81], [1.65, 9.56, 9.31], [2.08, 8.07, 1.78], [2.65, 7.31, 4.97], [0.07, 4.21, 8.42], [5.9, 7.2, 5.84], [8.31, 7.25, 2.08], [4.85, 10.51, 8.79], [4.98, 8.29, 2.89], [3.03, 0.42, 6.68], [5.06, 3.69, 2.56], [8.12, 9.84, 7.26], [1.9, 0.41, 1.07]]}}, "density": {"method": "The volume that VASP's r²SCAN+rVV10 gave after the learned potential's quench.", "known_error": "It was 4% from the measured density (root mean square) in 45 oxide glasses and dense films.", "g_per_cm3": 5.58}, "thermal_conductivity": {"method": "Calculated by the harmonic theory of Allen and Feldman, in r²SCAN+rVV10 without spin, by our plane-wave PAW DFT code. That relaxed the cell's atoms again at its volume, to 0.003 eV/Å, and found its force constants by perturbation theory, at 500 eV and Γ. They were interpolated to 4×4×4 wavevectors, with the long-ranged forces of the Born charges. A mode's diffusivity sums its couplings to the others by the heat flux, and we gave that sum's delta function a Gaussian's standard deviation of 1.3 meV, which is four spacings of the lower half of the modes. The modes have Bose–Einstein statistics, and the structure is frozen at every temperature. Anharmonicity, the long free paths of sound waves, any electrons' heat and a film's interfaces are left out.", "known_error": "It usually reads low, and it failed its check on films. For about 55 bulk oxide glasses at room temperature, it gave a median 0.8 of the measured value, and 0.65 to 1.1 for eight in ten. About a quarter of those were measured as diffusivities, which we multiplied by our own heat capacities. For 19 oxide and nitride films the median was 0.8 too, but that range was 0.5 to 1.6, and it predicted the changes between one laboratory's films no better than assuming none. In–Zn and In–Ga–Zn oxides read 0.45 to 0.75, and no oxide of Hf or Zr could be checked. Other temperatures are nearly unchecked, and the cold values can be much lower still, as Si₃N₄'s was at 100 K.", "at_300_k_w_per_m_k": 0.669, "along_x_y_and_z_at_300_k_w_per_m_k": [0.66, 0.644, 0.701], "by_temperature_w_per_m_k": {"100 K": 0.311, "150 K": 0.438, "200 K": 0.536, "250 K": 0.611, "300 K": 0.669, "400 K": 0.746, "500 K": 0.793, "600 K": 0.822}}, "dielectric_response": {"method": "Perturbation theory in r²SCAN+rVV10 by our DFT code, on a shifted 2×2×2 mesh, with the ions' part from the harmonic modes at Γ. One soft mode can dominate that part in a cell.", "known_error": "These weren't themselves checked against measurements. In 356 oxide cells both constants were a median 2% above those of a method in VASP, whose static constant erred by about 25% against measured oxides. That one was 1.6 to 1.8 times too high for five of nine films with much La or Zr, and only 0.4 to 0.6 of the four highest measured constants, those of Nb₂O₅, SrTa₂O₆, LaLuO₃ and a bismuth borate.", "electronic_dielectric_constant": 3.33, "static_dielectric_constant": 10.2, "mean_born_charges_e": {"Al": 3.06, "O": -2.05, "Ta": 5.15}}, "run_times": ["r²SCAN+rVV10 relaxation, perturbation theory with a field and Allen–Feldman sums in our DFT code (102 atoms): 477 s on 16 vCPUs (AMD EPYC)."]}